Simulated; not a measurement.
{"formula": "Co3O2F4", "space_group": "P-1", "property": "Bader charges", "method": {"name": "r²SCAN+U (U = 2.3 eV on Co), with Bader's analysis of the density", "program": "our DFT code", "known_error": "In our tests on over 100 crystals, our DFT code's and VASP's mean charges of an element differed by 0.01 e in the median, and by about 0.3 e at most, in perchlorates, where our DFT code's match a calculation with all the electrons."}, "notes": ["Sites are numbered by element in the order of the structure's list, and are given only where an element's atoms differ by 0.05 e or more.", "A Bader charge is not an oxidation state: in a salt it's usually smaller, and in an alloy it also counts how the atoms share the space.", "Our own script averages the atoms' charges, and gives any maximum of the density on a bond between two like atoms of a non-metal or metalloid to those atoms.", "Electrons between the atoms, as in an electride, count as an atom's unless the density has a maximum there.", "The remaining notes are on the crystal's structure and ground state.", "r²SCAN+U can choose the wrong magnetic order, or give one to a crystal that really has none."], "caution": "The crystal's structure or ground state is in some doubt; see the notes after the results.", "values": {"mean_charges_e": {"Co": 1.72, "O": -1.06, "F": -0.76}, "charges_of_unlike_sites_e": {"Co1": 1.57, "Co2": 1.84, "Co3": 1.79, "Co4": 1.66, "O1": -1.09, "O2": -1.03}, "mean_basin_volumes_Å3": {"Co": 8.2, "O": 12.5, "F": 12.0}}, "structure": {"cell": {"a": 5.522, "b": 5.534, "c": 7.185, "alpha": 72.49, "beta": 73.39, "gamma": 72.41}, "sites": [["Co", "1a", 0, 0, 0], ["Co", "1b", 0, 0, 0.5], ["Co", "2i", 0.3111, 0.3146, 0.1554], ["Co", "2i", 0.3055, 0.3704, 0.6774], ["O", "2i", 0.0286, 0.6661, 0.6608], ["O", "2i", 0.2387, 0.2264, 0.9674], ["F", "2i", 0.0954, 0.1161, 0.7003], ["F", "2i", 0.3074, 0.6899, 0.994], ["F", "2i", 0.3781, 0.9477, 0.3416], ["F", "2i", 0.4247, 0.4261, 0.3612]], "relaxed_in": "r²SCAN+U (U = 2.3 eV on Co)", "starting_structure": "a calculated one from the Materials Project"}, "ground_state": {"method": "r²SCAN+U", "program": "our DFT code", "energy_above_hull_meV_per_atom": 95, "magnetic_order": "ferrimagnetic", "kind_of_order_is_decided_in_this_method": false}, "notes_on_the_results": {"notes": ["The remaining notes are on the crystal's structure and ground state.", "Another structure of this formula, one from the Materials Project in space group Pmn2_1, lies 17 meV per atom below the crystal.", "The crystal comes out as a metal with its U, which suits insulators: a U favours moments, and an order of charges or orbitals that would open a gap can be missed."]}, "run_times": {"this_property": ["Our DFT code, r²SCAN+U single point with Bader charges (18 atoms, 480 k-points, spin-polarised): 4.8 min on 16 vCPUs (Intel Xeon)."]}}